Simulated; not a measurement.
{"material": "CaCdSn", "space_group": "P-62m (189)", "method": "Plane-wave PAW DFT in our DFT code, on a perfect, fully ordered crystal, which may really be disordered, or stable only at another pressure or temperature. The main method, r²SCAN, relaxed it at 0 K within its space group, and searched its primitive cell for a lower electronic or magnetic state. Its Fermi surface is in r²SCAN, PBEsol, LAK (the meta-GGA of Lebeda, Aschebrock and Kümmel), HSE06 and r²SCAN with spin–orbit coupling, all from that structure and any moments, with no further search. Spin–orbit coupling is left out unless it's named. The interpolated bands were cut into sheets at a row of energies, for a thermal mean at 295 K, and Chambers's formula was summed over the electrons' semiclassical orbits on them, without magnetic breakdown. Except in any section on phonons, the scattering isn't calculated. Every state is assumed to have either the same mean free path λ or the same relaxation time, whose size then cancels from the weak-field Hall coefficient.", "definitions": "The Hall tensor R is that of E = (R B) × J, and is negative for electrons. Its mean is a third of its trace. The Hall density is 1/|eR|, from that mean, and counts the carriers only for a single round pocket. ρλ is the resistivity times an equal path, and its mean is that of the mean conductivity. The Hall mobility is the size of the mean R over the mean resistivity, so in an anisotropic metal it mixes directions. It's left out where the anisotropy is extreme, or puts it above the mobility for every choice of axes. The ballistic conductance is per area of the named plane. x lies along a, y in the plane of a and b, and z at right angles to both.", "tests": "Our tests, as shares of a Hall tensor's largest component (or of 0.5e-10 m³/C, if that is more), for assumed scattering: in the main method, finer meshes and sheets moved about 4,000 metals' tensors at 0 K by a median 0.3%, about one in 100 by over 10%, and the worst by 56%. Our own sum over the triangles stands in for the orbits where the usual sheets failed, where ρλ differs over tenfold between directions, or where the tensors at 0 and 295 K lie very far apart. In PBEsol, VASP with BoltzTraP2 repeated 131 cells of up to 8 atoms within a median 2.5% for equal paths and 5% for equal times, though a tenth were over about 20% off, and the worst 73%. The finer settings moved the mean transverse magnetoresistance at 100 T nm by a median 0.3% of itself and up to 20%, where it's over 0.001%. HSE06's k-mesh is twice as coarse as the others', and neither it nor the phonons' meshes were tested.", "lab_check": "Our Hall coefficients missed their lab check, which was fixed beforehand for equal paths. In 15 nonmagnetic compounds at room temperature, two of them silicides and none an aluminide, the main method's differed from the measured ones by a median 59%, with one sign wrong, and 5 of 14 elements' signs were wrong too. For equal times the compounds' differed by 57%, with no sign wrong. With the phonons' own scattering they differed by 39%, with no sign wrong, in the 14 that gave a value. Most of the measurements are of films or were read off figures, and three doubtful ones were left out. Other studies of three of our worst misses, which we looked for only afterwards, differ from those used by up to tenfold and lie nearer to ours, so these figures may overstate our errors up to twofold.", "series": ["Crystals in P-62m with 3 Ca, 3 Cd and 1+2 X in the primitive cell: Hall coefficients"], "doubts": ["Some of these results are doubtful; see the notes after them."], "with_the_phonons'_scattering": "Its phonons weren't calculated, so its stability is unchecked too.", "Hall_coefficient_at_295_K_for_assumed_scattering_1e-10_m3_C": {"r²SCAN": {"equal_mean_free_paths": {"field along a": -50.9, "field along c": -53.3, "mean": -51.7}, "equal_relaxation_times": {"field along a": 63.3, "field along c": 17.3, "mean": 48.0}}, "PBEsol": {"equal_mean_free_paths": {"field along a": -24.7, "field along c": -17.0, "mean": -22.1}, "equal_relaxation_times": {"field along a": -3.74, "field along c": -1.5, "mean": -2.99}}, "LAK": {"equal_mean_free_paths": {"field along a": -23.0, "field along c": -197.0, "mean": -80.9}, "equal_relaxation_times": {"field along a": 239.0, "field along c": 18.6, "mean": 166.0}}, "HSE06": {"equal_mean_free_paths": {"field along a": -57.5, "field along c": -157.0, "mean": -90.8}, "equal_relaxation_times": {"field along a": 118.0, "field along c": 11.0, "mean": 82.6}}, "r²SCAN with spin–orbit coupling": {"equal_mean_free_paths": {"field along a": -81.7, "field along c": -57.7, "mean": -73.7}, "equal_relaxation_times": {"field along a": 38.8, "field along c": 14.4, "mean": 30.7}}}, "its_mean_for_equal_paths": {"sign": "All 5 methods with a value have it negative, though they share that assumption.", "range_across_methods_1e-10_m3_C": 68.7, "as_percent_of_their_mean_size": 110.0, "equal_times_give_the_opposite_sign_in": ["r²SCAN", "LAK", "HSE06", "r²SCAN with spin–orbit coupling"]}, "from_that_mean": {"PBEsol": {"sign": "as of electrons", "Hall_density_1e22_per_cm3": 0.282, "Hall_density_per_atom": 0.0747, "Hall_mobility_for_each_nm_of_path_cm2_V_s": 3.34}}, "by_band_in_r²SCAN_for_equal_paths": {"about": "The bands near the Fermi level, upwards in energy, but for those with next to no part. Two that a screw axis sticks together on a face of the zone count as one.", "bands": [{"percent_of_the_conductivity": 9.9, "part_of_the_mean_Hall_coefficient_1e-10_m3_C": 20.3}, {"percent_of_the_conductivity": 25.9, "part_of_the_mean_Hall_coefficient_1e-10_m3_C": 35.2}, {"percent_of_the_conductivity": 64.2, "part_of_the_mean_Hall_coefficient_1e-10_m3_C": -107.0}]}, "magnetoresistance": {"about": "The rise of the resistivity in a field, in % and to no finer than 0.001, for equal paths. It depends only on the field times the path. A mean is over fields and currents along x, y and z. These values have no lab check.", "transverse_mean": {"r²SCAN": {"100 T nm": 3.8, "1000 T nm": 140.0}, "PBEsol": {"100 T nm": 2.3, "1000 T nm": 98.0}, "LAK": {"100 T nm": 5.3, "1000 T nm": 170.0}, "HSE06": {"100 T nm": 5.0, "1000 T nm": 180.0}, "r²SCAN with spin–orbit coupling": {"100 T nm": 3.4, "1000 T nm": 120.0}}, "longitudinal_mean": {"r²SCAN": {"100 T nm": 1.2, "1000 T nm": 21.0}, "PBEsol": {"100 T nm": 0.74, "1000 T nm": 15.0}, "LAK": {"100 T nm": 1.3, "1000 T nm": 19.0}, "HSE06": {"100 T nm": 1.2, "1000 T nm": 18.0}, "r²SCAN with spin–orbit coupling": {"100 T nm": 1.2, "1000 T nm": 21.0}}, "in_r²SCAN_at_100_T_nm": {"field along x": {"current along x": 1.4, "current along y": 4.2, "current along z": 3.6}, "field along y": {"current along x": 4.3, "current along y": 1.4, "current along z": 3.6}, "field along z": {"current along x": 3.6, "current along y": 3.6, "current along z": 0.85}}}, "Fermi_surface": {"r²SCAN": {"rho_lambda_1e-16_ohm_m2": {"along a": 115.0, "along c": 164.0, "mean": 127.0}, "mean_speed_1e5_m_s": 4.13, "ballistic_conductance_1e15_S_m2": {"(0001)": 0.0457, "(10-10)": 0.0615, "(11-20)": 0.0624, "(10-11)": 0.0552}}, "PBEsol": {"rho_lambda_1e-16_ohm_m2": {"along a": 61.0, "along c": 80.1, "mean": 66.2}, "mean_speed_1e5_m_s": 4.69, "ballistic_conductance_1e15_S_m2": {"(0001)": 0.0916, "(10-10)": 0.118, "(11-20)": 0.118, "(10-11)": 0.108}}, "LAK": {"rho_lambda_1e-16_ohm_m2": {"along a": 203.0, "along c": 292.0, "mean": 226.0}, "mean_speed_1e5_m_s": 3.95, "ballistic_conductance_1e15_S_m2": {"(0001)": 0.0257, "(10-10)": 0.0347, "(11-20)": 0.0353, "(10-11)": 0.0311}}, "HSE06": {"rho_lambda_1e-16_ohm_m2": {"along a": 165.0, "along c": 234.0, "mean": 183.0}, "mean_speed_1e5_m_s": 4.17, "ballistic_conductance_1e15_S_m2": {"(0001)": 0.0318, "(10-10)": 0.0427, "(11-20)": 0.0434, "(10-11)": 0.0386}}, "r²SCAN with spin–orbit coupling": {"rho_lambda_1e-16_ohm_m2": {"along a": 115.0, "along c": 176.0, "mean": 130.0}, "mean_speed_1e5_m_s": 4.2, "ballistic_conductance_1e15_S_m2": {"(0001)": 0.0433, "(10-10)": 0.0608, "(11-20)": 0.0616, "(10-11)": 0.0532}}}, "at_0_K": {"Hall_coefficient_1e-10_m3_C": {"r²SCAN": {"equal_mean_free_paths": {"field along a": -93.2, "field along c": -52.8, "mean": -79.8}, "equal_relaxation_times": {"field along a": 79.1, "field along c": 7.96, "mean": 55.4}}, "PBEsol": {"equal_mean_free_paths": {"field along a": -27.2, "field along c": -11.8, "mean": -22.0}, "equal_relaxation_times": {"field along a": -3.27, "field along c": -3.83, "mean": -3.45}}, "LAK": {"equal_mean_free_paths": {"field along a": -70.6, "field along c": -392.0, "mean": -178.0}, "equal_relaxation_times": {"field along a": 364.0, "field along c": -34.8, "mean": 231.0}}, "HSE06": {"equal_mean_free_paths": {"field along a": -85.2, "field along c": -281.0, "mean": -151.0}, "equal_relaxation_times": {"field along a": 147.0, "field along c": -27.6, "mean": 89.1}}, "r²SCAN with spin–orbit coupling": {"equal_mean_free_paths": {"field along a": -119.0, "field along c": -64.3, "mean": -101.0}, "equal_relaxation_times": {"field along a": 50.1, "field along c": 5.62, "mean": 35.3}}}, "largest_change_of_a_component_with_finer_meshes_and_sheets_in_r²SCAN": {"equal_mean_free_paths": {"1e-10_m3_C": 0.33, "percent_of_the_largest_component": 0.4}, "equal_relaxation_times": {"1e-10_m3_C": 0.11, "percent_of_the_largest_component": 0.1}}}, "copper_calculated_likewise": {"Hall_coefficient_at_295_K_1e-10_m3_C": {"with_the_phonons'_scattering": {"r²SCAN": -0.399, "PBEsol": -0.389, "RPBE": -0.477}, "equal_mean_free_paths": {"r²SCAN": -0.357, "PBEsol": -0.358, "LAK": -0.35, "HSE06": -0.375}, "equal_relaxation_times": {"r²SCAN": -0.452, "PBEsol": -0.453, "LAK": -0.444, "HSE06": -0.472}}, "transverse_magnetoresistance_at_100_T_nm_percent": {"r²SCAN": 0.027, "PBEsol": 0.027, "LAK": 0.027, "HSE06": 0.028}}, "structure_in_r²SCAN": {"conventional_cell": {"lengths_A": [7.661, 7.661, 4.6904], "angles_deg": [90.0, 90.0, 120.0]}, "primitive_vectors_A": [[7.661, 0.0, 0.0], [-3.8305, 6.6346, 0.0], [0.0, 0.0, 4.6904]], "fractional_sites": [["Ca", 0.4251, 0.0, 0.0], ["Ca", 0.0, 0.4251, 0.0], ["Ca", 0.5749, 0.5749, 0.0], ["Cd", 0.7479, 0.0, 0.5], ["Cd", 0.0, 0.7479, 0.5], ["Cd", 0.2521, 0.2521, 0.5], ["Sn", 0.0, 0.0, 0.0], ["Sn", 0.3333, 0.6667, 0.5], ["Sn", 0.6667, 0.3333, 0.5]]}, "notes_on_the_results": {"doubts": ["In LAK and HSE06 its Fermi surface is small, so a slight shift of its bands or slight doping could change these values greatly.", "The mean Hall coefficient's sign depends on the scattering: r²SCAN's for equal paths is the opposite of that for equal times, and so may be wrong."]}, "run_times": ["r²SCAN relaxation of the crystal, with a search for lower electronic states, in our DFT code (9 atoms): 149 s on 32 vCPUs (Intel Xeon).", "r²SCAN Fermi sheets at 295 K, with their orbits in a magnetic field, in our DFT code (9 atoms): 397 s on 16 vCPUs (Intel Xeon).", "r²SCAN Fermi sheets at 0 K, with their orbits in a magnetic field, in our DFT code, 2 runs (9 atoms): 24 to 128 s each on 16 vCPUs (AMD EPYC, Intel Xeon).", "PBEsol Fermi sheets at 295 K, with their orbits in a magnetic field, in our DFT code (9 atoms): 53 s on 16 vCPUs (Intel Xeon).", "PBEsol Fermi sheets at 0 K, with their orbits in a magnetic field, in our DFT code (9 atoms): 55 s on 16 vCPUs (Intel Xeon).", "LAK Fermi sheets at 295 K, with their orbits in a magnetic field, in our DFT code (9 atoms): 128 s on 16 vCPUs (AMD EPYC).", "LAK Fermi sheets at 0 K, with their orbits in a magnetic field, in our DFT code (9 atoms): 81 s on 16 vCPUs (Intel Xeon).", "HSE06 Fermi sheets at 295 K, with their orbits in a magnetic field, in our DFT code (9 atoms): 174 s on 16 vCPUs (Intel Xeon).", "HSE06 Fermi sheets at 0 K, with their orbits in a magnetic field, in our DFT code (9 atoms): 89 s on 16 vCPUs (Intel Xeon).", "r²SCAN with spin–orbit coupling Fermi sheets at 295 K, with their orbits in a magnetic field, in our DFT code (9 atoms): 428 s on 16 vCPUs (Intel Xeon).", "r²SCAN with spin–orbit coupling Fermi sheets at 0 K, with their orbits in a magnetic field, in our DFT code (9 atoms): 340 s on 16 vCPUs (Intel Xeon)."]}